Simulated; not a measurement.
{"formula": "BiNiSe", "space_group": "P2_13", "property": "magnetic ground state among collinear orders", "method": {"name": "r²SCAN", "program": "dft", "known_error": "On metals of V to Ni other than oxides and halides in our tests, it told rightly whether a magnet has a net moment or is an antiferromagnet in 82 of 96, made strong magnets' net moments 14% too large on average, and gave moments to 13 of 22 that have no magnetic order. Its competing phases and elements may have used one too. Put on one zero, their energies agreed within 0.13 meV per atom in nine of ten, but about one magnetic run in fifty ended in another state."}, "notes": ["The values leave out spin–orbit coupling."], "structure": {"cell": {"a": 6.219}, "sites": [["Bi", "4a", 0.1149, 0.1149, 0.1149], ["Ni", "4a", 0.7676, 0.7676, 0.7676], ["Se", "4a", 0.3746, 0.3746, 0.3746]], "relaxed_in": "r²SCAN", "starting_structure": "a calculated one from the Materials Project"}, "values": {"magnetic_order": "none", "kind_of_order_is_decided_in_this_method": true, "net_moment_μB_per_formula_unit": 0.0}, "ground_state": {"method": "r²SCAN", "program": "dft", "energy_above_hull_meV_per_atom": 15}, "notes_on_the_results": {"notes": ["No lower state came from starting with parallel or opposed spins. The first, coarse run had moments, which died in the relaxation."]}}